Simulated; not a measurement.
{"formula": "Pd6CuAl5", "space_group": "Immm", "property": "relaxed structure and formation energy", "method": {"name": "r²SCAN", "program": "dft", "known_error": "On alloys and other crystals with few anions or none in our tests, it missed measured formation enthalpies by 0.05 eV per atom and volumes by 1.5% on average. Its competing phases and elements may have used any of our builds. Put on one zero, their energies agreed within 0.13 meV per atom in nine of ten, but about one magnetic run in fifty ended in another state."}, "notes": ["A learned potential took the relaxation's first steps, and DFT finished it. No distortion of lower symmetry was looked for, except any that an order of spins or orbitals brings, so the crystal may be unstable against one.", "The hull is built from a list of measured and predicted phases of these elements, in the same method. Most of those were relaxed by a learned potential and then loosely by DFT, which in a few left the potential's cell as it was.", "In our tests the cohesive energies of 22 transition metals missed by 0.4 eV per atom on average, and a compound carries its elements' errors in proportion.", "The states at the Fermi level are averaged over about 0.1 eV.", "A label such as Pd1 counts that element's sites, in the structure's order.", "The formation energy is relative to fcc Pd (ferromagnetic in r²SCAN, unlike the real metal; the moments lower that metal by about 10 meV per Pd atom), fcc Cu and fcc Al.", "Our list of phases has no other structure of this formula, so none was compared."], "structure": {"cell": {"a": 4.283, "b": 6.102, "c": 12.865}, "sites": [["Pd", "4g", 0, 0.257, 0], ["Pd", "8l", 0, 0.2468, 0.3304], ["Cu", "2b", 0, 0.5, 0.5], ["Al", "2c", 0.5, 0.5, 0], ["Al", "4i", 0, 0, 0.1618], ["Al", "4j", 0.5, 0, 0.3331]], "relaxed_in": "r²SCAN", "before_relaxation": {"source": "a calculated one from the Alexandria database", "space_group": "Immm", "cell": {"a": 4.314, "b": 6.201, "c": 12.937}, "sites": [["Pd", "4g", 0, 0.2597, 0], ["Pd", "8l", 0, 0.2452, 0.3298], ["Cu", "2b", 0, 0.5, 0.5], ["Al", "2c", 0.5, 0.5, 0], ["Al", "4i", 0, 0, 0.1601], ["Al", "4j", 0.5, 0, 0.3326]]}}, "values": {"formation_energy_eV_per_atom": -0.808, "energy_above_hull_meV_per_atom": 23, "cohesive_energy_eV_per_atom": 4.68, "band_gap_eV": 0.0, "states_at_fermi_level_per_eV_per_atom": 0.34, "unenhanced_sommerfeld_coefficient_mJ_per_K2_per_mol_of_atoms": 0.81, "density_g_per_cm3": 8.27, "volume_Å3_per_atom": 14.01, "magnetic_order": "none", "dimensions_of_bonding": 3, "is_polar": false, "nearest_neighbours_Å": {"Pd–Al": 2.6, "Pd–Cu": 2.65}, "neighbours": {"Pd1": "6 Al (2 at 2.60 and 4 at 2.61 Å), 2 Cu at 2.65 Å and 6 Pd (1 at 2.97, 4 at 3.06 and 1 at 3.14 Å)", "Pd2": "7 Al at 2.61 to 2.65 Å, 1 Cu at 2.67 Å and 6 Pd at 2.98 to 3.09 Å", "Cu": "8 Pd (4 at 2.65 and 4 at 2.67 Å) and 6 Al (4 at 2.99 and 2 at 3.05 Å)", "Al1": "8 Pd (4 at 2.60 and 4 at 2.65 Å), 4 Al at 3.03 Å and 2 Cu at 3.05 Å", "Al2": "8 Pd (2 at 2.61 and 6 at 2.64 Å), 2 Cu at 2.99 Å and 4 Al (2 at 3.05 and 2 at 3.07 Å)", "Al3": "8 Pd (4 at 2.61 and 4 at 2.62 Å) and 6 Al (2 at 3.03, 2 at 3.05 and 2 at 3.07 Å)"}, "lowest_mixture_of_other_formulas": [{"formula": "PdAl", "space_group": "P2_13", "share_of_atoms": 0.667, "formation_energy_eV_per_atom": -0.926, "structure_is_from": "the Materials Project"}, {"formula": "Pd2CuAl", "space_group": "I4/mmm", "share_of_atoms": 0.333, "formation_energy_eV_per_atom": -0.64, "structure_is_from": "OQMD"}], "energy_above_that_mixture_meV_per_atom": 23}, "notes_on_the_results": {"notes": ["The relaxed crystal is itself among the listed phases, one from Alexandria.", "No lower state came from starting with parallel spins."]}, "run_times": {"relaxation_and_ground_state": ["The learned potential PET-MAD, first guess at the structure, which DFT may not use (12 atoms): 11 s on 4 vCPUs (AMD EPYC).", "r²SCAN single point, 5 runs (12 atoms): from 10 s (192 k-points, light settings) to 33 s (540 k-points) on 4 vCPUs (AMD EPYC), summing to 96 s.", "r²SCAN relaxation (12 atoms, 243 k-points, 7 steps): 12 s on 16 vCPUs (AMD EPYC).", "r²SCAN single point with band energies (12 atoms, 243 k-points, bands at 220 k-points): 11 s on 16 vCPUs (AMD EPYC).", "Together these used 13 vCPU-minutes."]}}